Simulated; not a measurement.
{"formula": "Rb2PbCl4", "space_group": "Pbam", "property": "relaxed structure and formation energy", "method": {"name": "r²SCAN+rVV10", "program": "dft"}, "notes": ["A learned potential took the relaxation's first steps, and DFT finished it. No distortion of lower symmetry was looked for, except any that an order of spins or orbitals brings, so the crystal may be unstable against one.", "The values with spin–orbit coupling rest on a further run, with no atom moved. All the others leave it out. In our tests on four compounds of Pb, formation energies lay 0.12 eV per atom below measured enthalpies on average without the coupling, and 0.03 below with it.", "The hull is built from a list of measured and predicted phases of these elements, in the same method. Most of those were relaxed by a learned potential and then loosely by DFT, which in a few left the potential's cell as it was.", "Without spin–orbit coupling, which lowers free atoms of Tl, Pb, Bi and Po, the cohesive energy is too high.", "A label such as Cl1 counts that element's sites, in the structure's order.", "The formation energy is relative to bcc Rb, fcc Pb and Cl₂ molecules.", "Our list of phases has no other structure of this formula, so none was compared.", "Without spin–orbit coupling, the gap in r²SCAN+rVV10 of a halide of Tl or Pb is typically about 10% too narrow.", "With spin–orbit coupling a gap in r²SCAN+rVV10 is usually too narrow, so it needn't be nearer the real one than the gap without."], "values": {"formation_energy_eV_per_atom": -1.937, "energy_above_hull_meV_per_atom": 18, "cohesive_energy_eV_per_atom": 3.37, "band_gap_eV": 3.59, "gap_is_direct": false, "least_direct_gap_eV": 4.03, "density_g_per_cm3": 3.72, "volume_Å3_per_atom": 33.2, "magnetic_order": "none", "formation_energy_with_spin_orbit_eV_per_atom": -1.892, "band_gap_with_spin_orbit_eV": 3.13, "least_direct_gap_with_spin_orbit_eV": 3.48, "dimensions_of_bonding": 3, "is_polar": false, "nearest_neighbours_Å": {"Pb–Cl": 2.84, "Rb–Cl": 3.21}, "neighbours": {"Rb": "7 Cl at 3.21 to 3.58 Å", "Pb": "6 Cl (2 at 2.84 and 4 at 2.95 Å) [PbCl₆ octahedron, angles 80 to 100°]", "Cl1": "2 Pb at 2.95 Å (100° apart) and 3 Rb (1 at 3.34, 1 at 3.38 and 1 at 3.58 Å)", "Cl2": "1 Pb at 2.84 Å and 4 Rb (2 at 3.21 and 2 at 3.22 Å)"}, "lowest_mixture_of_other_formulas": [{"formula": "Rb3PbCl5", "space_group": "Pnma", "share_of_atoms": 0.771, "formation_energy_eV_per_atom": -2.031, "structure_is_from": "the Materials Project"}, {"formula": "RbPb2Cl5", "space_group": "P2_1/c", "share_of_atoms": 0.229, "formation_energy_eV_per_atom": -1.698, "structure_is_by_analogy": true}], "energy_above_that_mixture_meV_per_atom": 18}, "structure": {"cell": {"a": 8.088, "b": 12.731, "c": 4.514}, "sites": [["Rb", "4g", 0.0803, 0.3191, 0], ["Pb", "2b", 0, 0, 0.5], ["Cl", "4g", 0.2207, 0.0525, 0], ["Cl", "4h", 0.1393, 0.7951, 0.5]], "relaxed_in": "r²SCAN+rVV10", "before_relaxation": {"source": "a calculated one from the Alexandria database", "space_group": "Pbam", "cell": {"a": 8.168, "b": 13.449, "c": 4.563}, "sites": [["Rb", "4g", 0.079, 0.3187, 0], ["Pb", "2b", 0, 0, 0.5], ["Cl", "4g", 0.2232, 0.0472, 0], ["Cl", "4h", 0.1333, 0.8018, 0.5]]}}, "notes_on_the_results": {"notes": ["Through its 6 Cl, Pb shares edges with 2 Pb. That count leaves out Rb.", "The relaxed crystal is itself among the listed phases, one from Alexandria.", "No moments survive from a start with parallel spins.", "The band gap is indirect, from the zone-boundary point k = (0, 0, 0.5) to the zone-boundary point k = (0.5, 0.5, 0). The least direct gap lies at the zone-boundary point k = (0.5, 0.5, 0). Here k is in the reciprocal axes of the conventional cell."], "on_the_method": {"known_error": "On compounds with a large volume per atom in our tests, it missed measured formation enthalpies by 0.06 eV per atom and volumes by 1.7% on average. Its competing phases and elements may have used any of our builds. Put on one zero, their energies agreed within 0.13 meV per atom in nine of ten, but about one magnetic run in fifty ended in another state."}}, "run_times": {"relaxation_and_ground_state": ["The learned potential PET-MAD, first guess at the structure, which DFT may not use (14 atoms): 12 s on 4 vCPUs (AMD EPYC).", "r²SCAN+rVV10 single point, 2 runs (14 atoms): 11 s (16 k-points) and 18 s (24 k-points, spin-polarised) on 4 vCPUs (Intel Xeon).", "r²SCAN+rVV10 single point (14 atoms, 96 k-points): 7 s on 16 vCPUs (Intel Xeon).", "r²SCAN+rVV10 relaxation (14 atoms, 24 k-points, 5 steps): 8 s on 16 vCPUs (Intel Xeon).", "r²SCAN+rVV10 single point with band energies, 2 runs (14 atoms, 24 k-points): 8 s (bands at 22 k-points) and 10 s (bands at 45 k-points) on 16 vCPUs (Intel Xeon).", "r²SCAN+rVV10+SOC single point with band energies, 2 runs (14 atoms, 16 k-points): 12 s (with a search for the band edges over many further k-points) and 18 s (bands at 11 k-points) on 16 vCPUs (Intel Xeon).", "Together these used 20 vCPU-minutes."]}}